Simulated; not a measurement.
{"formula": "NaUCl6", "space_group": "C2/m", "property": "band gap", "method": {"name": "HSE06, without phonons or spin–orbit coupling", "program": "dft", "known_error": "We have no test on such magnets, and in our tests on four magnetic dioxides of actinides HSE06 missed the measured gap by 0.3 eV on average."}, "notes": ["Spin–orbit coupling, which is left out, splits a partly filled f shell, and may change this gap markedly.", "Coordinates of k are in the reciprocal axes of the conventional cell.", "The remaining notes are on the crystal's structure and ground state.", "A partly filled 5f shell has several states in r²SCAN, and a calculation can end in one that is up to 0.1 eV per atom above the lowest, with another gap and another ranking of the magnetic orders. In our tests against measurement, r²SCAN bound uranium's fluorides and chlorides too strongly, by 0.06 to 0.24 eV per atom, and most at its highest valences.", "The ground state's moments on uranium are the spins alone, without the orbital moments that spin–orbit coupling brings. The real moments on uranium, and their order, may be quite different, or they may vanish.", "r²SCAN puts the filled 5f levels of uranium too high and the empty ones too low, so the real gap may be much wider than r²SCAN's, as it was by 1.5 to 2 eV in our tests of three dioxides.", "r²SCAN+rVV10 can choose the wrong magnetic order, or give one to a crystal that really has none."], "caution": "The crystal's structure or ground state is in some doubt; see the notes after the results.", "values": {"band_gap_eV": 3.69, "gap_type": "direct", "valence_top_at": "zone-boundary point k = (0, 0, 0.5)", "conduction_bottom_at": "zone-boundary point k = (0, 0, 0.5)", "least_direct_gap_eV": 3.69, "band_gap_with_spin_orbit_eV": null}, "structure": {"cell": {"a": 6.677, "b": 10.867, "c": 6.531, "beta": 106.51}, "sites": [["Na", "2a", 0, 0, 0], ["U", "2d", 0, 0.5, 0.5], ["Cl", "4i", 0.2483, 0, 0.7237], ["Cl", "8j", 0.2174, 0.3371, 0.7407]], "relaxed_in": "r²SCAN+rVV10", "starting_structure": "a calculated one from the Open Quantum Materials Database"}, "ground_state": {"method": "r²SCAN+rVV10", "program": "dft", "energy_above_hull_meV_per_atom": 0, "band_gap_eV": 1.63, "band_gap_with_spin_orbit_eV": 1.39, "magnetic_order": "ferromagnetic", "kind_of_order_is_decided_in_this_method": false}, "notes_on_the_results": {"notes": ["Both edges belong to the majority spin.", "The valence bands are as high at a point near k = (0.4, 0, −0.6), to within 0.01 eV.", "HSE06 with spin–orbit coupling isn't set up here for magnets. The change that the coupling makes in r²SCAN+rVV10 would leave a gap of 3.45 eV, but what it does to this partly filled shell there needn't hold in HSE06.", "The remaining notes are on the crystal's structure and ground state.", "The magnetic order is undecided, since the lowest states are too close to rank with confidence.", "The gap depends on the order: in r²SCAN+rVV10 and on the same k-points, another state, with opposed spins and no net moment, has a gap that is 0.10 eV wider."]}, "run_times": {"this_property": ["HSE06 single point with band energies, 2 runs (8 atoms, 30 k-points, bands at 4 k-points, spin-polarised): 2.0 to 2.1 min each on 16 vCPUs.", "PBEsol+U single point, 2 runs (8 atoms, 18 k-points, spin-polarised): 6 to 11 s each on 4 vCPUs (AMD EPYC).", "PBEsol+U search for the lowest filling of the orbitals (8 atoms, 18 k-points, spin-polarised, light settings): 67 s on 4 vCPUs (Intel Xeon 6975P-C).", "Together these used 72 vCPU-minutes."]}}